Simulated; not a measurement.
{"formula": "ZnCrSF5", "space_group": "P1", "property": "magnetic ground state among collinear orders", "method": {"name": "r²SCAN+U (U = 1 eV on Cr)", "program": "dft", "known_error": "On oxides and halides with a U in our tests, it told rightly whether a magnet has a net moment or is an antiferromagnet in 158 of 184, missed measured ordered moments by 0.3 μB on average, and gave an order to 10 of 11 that really have none. Its competing phases and elements may have used one too. Put on one zero, their energies agreed within 0.13 meV per atom in nine of ten, but about one magnetic run in fifty ended in another state."}, "notes": ["The moments are spins alone, and a site's is that within a sphere whose radius is about 0.4 of its atom's shortest bond.", "A label such as Cr1 counts that element's sites, in the structure's order.", "In our tests on five chlorides and bromides, the gap in r²SCAN with a U was up to 1.5 eV too narrow. We have tested no fluoride, whose gap may be several eV too narrow."], "caution": "Some of these results are doubtful; see the notes after them.", "structure": {"cell": {"a": 6.148, "b": 6.894, "c": 7.156, "alpha": 62.41, "beta": 79.26, "gamma": 95.75}, "sites": [["Zn", "1a", 0, 0, 0], ["Zn", "1a", 0.4246, 0.3697, 0.3742], ["Cr", "1a", 0.9195, 0.4895, -0.0137], ["Cr", "1a", 0.9191, 0.4747, 0.4943], ["S", "1a", 0.2342, 0.0715, 0.3584], ["S", "1a", 0.3343, 0.177, 0.0483], ["F", "1a", 0.2426, 0.5816, 0.3863], ["F", "1a", 0.2197, 0.4447, 0.8927], ["F", "1a", 0.6333, 0.5423, 0.0818], ["F", "1a", 0.5989, 0.3447, 0.5787], ["F", "1a", 0.8579, 0.7472, 0.2931], ["F", "1a", 0.8826, 0.5793, 0.7012], ["F", "1a", 0.8085, 0.1845, 0.0739], ["F", "1a", 1.063, 0.7872, -0.1019], ["F", "1a", 0.9484, 0.3821, 0.2781], ["F", "1a", 0.9916, 0.2019, 0.692]], "relaxed_in": "r²SCAN+U (U = 1 eV on Cr)", "starting_structure": "a calculated one from the Alexandria database"}, "values": {"magnetic_order": "ferrimagnetic", "kind_of_order_is_decided_in_this_method": true, "net_moment_μB_per_formula_unit": 0.0, "site_moments_μB": {"Cr1": 2.39, "Cr2": -2.39}, "list_of_orders": [{"order": "spins opposed in all of the Cr1–Cr2 pairs at 3.57 Å, all at 3.59 Å, none at 6.03 Å and none of the Cr1–Cr1 pairs at 6.15 Å", "energy_meV_per_magnetic_atom": -3.4}, {"order": "the ground state's order (spins opposed in all of the Cr1–Cr2 pairs at 3.57 Å, all at 3.59 Å, all at 6.03 Å and none of the Cr1–Cr1 pairs at 6.15 Å)", "energy_meV_per_magnetic_atom": -3.4}, {"order": "spins opposed in all of the Cr1–Cr2 pairs at 3.57 Å, all at 3.59 Å, all at 6.03 Å and all of the Cr1–Cr1 pairs at 6.15 Å", "energy_meV_per_magnetic_atom": -3.3}, {"order": "parallel spins", "energy_meV_per_magnetic_atom": 0}]}, "ground_state": {"method": "r²SCAN+U", "program": "dft", "energy_above_hull_meV_per_atom": 175}, "notes_on_the_results": {"notes": ["By their coarse meshes of k-points, the list's energies can be several meV off.", "The crystal's relaxation moved far from the starting structure.", "Its opposed Cr moments are equal, as in an antiferromagnet, and it counts as ferrimagnetic only because no symmetry relates their sites. Spins are opposed in all of the Cr1–Cr2 pairs at 3.57 Å and in all at 3.59 Å.", "This is the lowest state found from 22 collinear starts. The list's distances and energies, per Cr, are from rougher runs with fewer k-points, on the structure relaxed from parallel spins. With the full k-points, and relaxed only where that promised a gain, this state lies 3.3 meV per Cr below parallel spins. Relaxing this order promised next to no gain, so its structure is the one to which the parallel start relaxed. The list leaves out further states, from −3.3 up."]}}